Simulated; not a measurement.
{"formula": "HgNiGe2O6", "space_group": "C2/c", "property": "orbital make-up of the electronic states", "method": {"name": "r²SCAN+U (U = 2.4 eV on Ni), with Löwdin's projections of the states", "program": "our DFT code", "known_error": "In our tests on eleven compounds of Cr to Ni, VASP's U, which acts on other orbitals than our DFT code's, gave the d states 1 to 9 points more of the valence edge, in one made the lowest empty state another band's, and moved the d states' centre up by up to 0.4 eV and the anion's p down by up to 0.6 in the five where those were compared, while another choice of orbitals often changes a share by 10 to 60% of itself."}, "notes": ["Our DFT code projects the states on free atoms' orbitals, made orthogonal by Löwdin's method, and our own script averages over energy, so counts and shares are approximate.", "A shell's centre is the mean energy of the middle 80% of its filled states, over all its element's atoms, and its marks are the means around their 10% and 90% points. Its count includes its share of the bonds, so a formally empty shell has one too.", "What a shell has below the lowest energy that is counted, as in the 2s bands of N, O and F, is left out, so its count can be short.", "Energies are from the valence-band top, and states are counted down to −12 eV, or −17 for Hg 5d and Ge 4s. A shell may have gaps between its marks, so its centre is a mean and needn't be a level. Weight in a distant band can pull a mark far out, and the centre too.", "The U lowers the filled states of the shell that it acts on and raises the empty ones, so these figures depend on its size.", "The shares of the highest filled and the lowest empty state are means over any states that are degenerate with them. Those within 0.3 eV can differ, since a flatter band nearby can outweigh that state.", "These states are calculated without spin–orbit coupling, which would split Hg 5d.", "The remaining notes are on the crystal's structure and ground state.", "In our tests on oxides of divalent Mn or Ni, the gap in r²SCAN with a U was mostly too narrow, by up to 1.8 eV.", "r²SCAN+U can choose the wrong magnetic order, or give one to a crystal that really has none."], "caution": "Some of these results are doubtful; see the notes after them.", "structure": {"cell": {"a": 10.143, "b": 9.274, "c": 5.479, "beta": 108.16}, "sites": [["Hg", "4e", 0, 0.2178, 0.25], ["Ni", "4e", 0, 0.5888, 0.25], ["Ge", "8f", 0.2065, 0.0889, 0.7672], ["O", "8f", 0.1139, 0.425, 0.1263], ["O", "8f", 0.1278, 0.2527, 0.647], ["O", "8f", 0.1383, 0.0373, 0.0143]], "relaxed_in": "r²SCAN+U (U = 2.4 eV on Ni)", "starting_structure": "a calculated one from the Alexandria database"}, "values": {"filled_shells": {"Hg 5d": {"electrons_per_atom": 9.9, "centre_eV": -4.84, "lower_mark_eV": -5.9, "upper_mark_eV": -2.3}, "Ni 3d": {"electrons_per_atom": 8.2, "centre_eV": -2.3, "lower_mark_eV": -4.9, "upper_mark_eV": -0.7}, "Ge 4s": {"electrons_per_atom": 0.5, "centre_eV": -7.73, "lower_mark_eV": -9.0, "upper_mark_eV": -4.5}, "Ge 4p": {"electrons_per_atom": 1.0, "centre_eV": -4.63, "lower_mark_eV": -6.6, "upper_mark_eV": -2.0}, "O 2p": {"electrons_per_atom": 5.1, "centre_eV": -2.96, "lower_mark_eV": -6.3, "upper_mark_eV": -0.7}}, "shares_within_0.3_eV_of_the_valence_band_top_percent": {"O 2p": 71, "Ni 3d": 14, "Hg 5d": 11, "Ge 4p": 1, "the rest": 3}, "shares_within_0.3_eV_of_the_conduction_band_bottom_percent": {"O 2p": 19, "Ge 4s": 15, "Hg 5d": 3, "Ge 4p": 1, "Ni 3d": 1, "the rest": 61}, "shares_of_the_highest_filled_state_percent": {"O 2p": 72, "Ni 3d": 13, "Hg 5d": 10, "Ge 4p": 1, "the rest": 3}, "shares_of_the_lowest_empty_state_percent": {"Ge 4s": 16, "O 2p": 16, "Hg 5d": 4, "Ni 3d": 1, "Ge 4p": 1, "the rest": 63}}, "ground_state": {"method": "r²SCAN+U", "program": "our DFT code", "energy_above_hull_meV_per_atom": 30, "magnetic_order": "antiferromagnetic"}, "notes_on_the_results": {"notes": ["The rest of the states lies in shells that aren't named, such as most elements' outer s, or in no orbital, as between the atoms. At the conduction-band bottom it is so large that the named shells are a poor description. Most metals' empty p shells aren't projected on, so their neighbours' counts and shares take in part of that weight."]}, "run_times": {"this_property": ["Our DFT code, r²SCAN+U single point with density of states (20 atoms, 80 k-points, 891-point k-mesh for the density of states, spin-polarised): 7.0 min on 16 vCPUs (Intel Xeon)."]}}